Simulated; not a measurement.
{"step": "Al(CH3CH(CH2)CH3)3I* → Al(CH3CH(CH2)CH3)2I* + CH3CH(CH2)CH3*", "abbreviations": {"CH3CH(CH2)CH3": "isobutyl, C4H9"}, "face": "θ-CuAl₂(001)", "about": "Part of a network of reactions for the thermal atomic layer deposition of CuAl2 on itself. The slab was cut from the crystal at rev-vdW-DF2's lattice (a = 6.044, c = 4.870 Å), and is 7.1 Å thick, with its lowest 55% of atoms held and Al outermost. In rev-vdW-DF2 it had the lowest surface energy of 29 endings of 9 low-index faces that aren't polar, each in its smallest cell, at chemical potentials midway between those of the film's equilibria with its two neighbouring solids. In rev-vdW-DF2's tests of this slab with Cl, CO and an adatom, a finer k-mesh than the energies' moved an energy of adsorption by up to 0.07 eV (5.8%), a wider cell (where the site was the same) by 0.02 eV (1.8%), and more held layers by 0.10 eV (8.0%), where the percentages are of those energies' mean size. The film is taken to be this form of the crystal, though it may grow in another, or be amorphous.", "method": "Plane-wave PAW DFT in our DFT code. rev-vdW-DF2 made the structures and vibrations, from starts that learned potentials proposed, and r²SCAN+rVV10, optB88-vdW and RPBE are single points on those structures. optB88-vdW is close kin to rev-vdW-DF2, so their agreement shows little, and RPBE has no dispersion, so it binds large fragments too weakly. A star marks what is adsorbed. Each fragment is alone in its cell on a clean face, where a film that grows is crowded and rough. Energies are electronic, with no zero-point energy unless they say so. The slab is Al80Cu30, with its lowest 60 atoms held, in a cell of 1.83 nm² by 27.5 Å, with a dipole correction. Its k-mesh is 2×2 shifted for structures and 3×3 for energies, which are extrapolated from a Gaussian smearing of 0.2 eV. Each energy had a search for lower electronic states. rev-vdW-DF2's also tested for a magnet, and the other methods have spin only where it found one. Wavenumbers are with the slab held still, so by the reduced mass the stretch of a bond to one of its atoms is too low, by up to about half where that atom is much the lighter. Reactants and products are each at their lowest found, and apart, from runs that aren't among those timed here. Atoms count as bonded within 1.22 times the sum of their covalent radii plus 0.1 Å, and hollows of different stacking aren't told apart.", "search": "The learned potential PET-MAD began 18 scans and 40 guesses with the bonds half made, and refined the lowest, which it also tried at 24 other places. Another learned potential climbed from 32 copies of the lowest tops. DFT tried 4 of the lowest paths, and a lower one may exist. Moves between sites and conformers are taken to be faster than the step. One calculator jumped between all these structures, which is the likely cause of any warning on its trajectory's energy.", "known_errors": ["Against 15 barriers of small molecules on Ru, Rh, Ir and NiAl, derived from measurements (three are those of functionals that match molecular beams, one of them RPBE), the mean absolute error was 0.41 eV (46% of the mean size) in rev-vdW-DF2, 0.50 (55%) in r²SCAN+rVV10, 0.35 (39%) in optB88-vdW and 0.16 (18%) in RPBE. On average rev-vdW-DF2 put the 7 from the gas 0.56 eV (77%) too low, the 5 splittings on the surface 0.29 eV (31%) too low and the 3 recombinations 0.28 eV (22%) too high. In rev-vdW-DF2, 29 differences between them of over 0.2 eV (0.87 on average) were 58% off, and 86% had the right sign. So rev-vdW-DF2 missed our pass mark (0.2 eV and 25%, with differences under 50% off and 85% right in sign). RPBE met it. Trends between faces are barely tested. No measured case had a halogen, a precursor or a large ligand, or was on Mo or a silicide.", "In all 26 whole reactions that were checked against tabulated enthalpies (of metal halides, carbonyls and RuO₄), all four methods put the way from the gaseous precursor to the film too far uphill, by a mean 1.6 to 1.9 eV a molecule (47% to 57% of the mean size). Their spread doesn't show this error, and how it's shared among the steps is unknown.", "A random 162 steps were searched again on PET-MAD alone, about three times as hard and from another seed. In rev-vdW-DF2 its top was over 0.1 eV lower (about 14% of a typical barrier) in 24, and that much higher in 11. Only 10 of the lower ones were converged saddles that lead to the products, and those were at most 0.5 eV lower.", "As a test of the program alone, VASP made r²SCAN+rVV10 single points on the same structures for 1099 steps of smaller fragments without spin. Its barriers differed from our DFT code's by a mean 0.004 eV (0.6% of their mean size), and by at most 0.03."], "outcome": "On the lowest proposed path DFT couldn't converge this step's saddle, so the barrier is only an estimate, which may be too high or too low. The top is no stationary point: DFT relaxed it with its reacting coordinates held where PET-MAD's path was highest, and with springs on any other bond within the adsorbate that was about to part. ", "reaction_energy_eV": {"rev-vdW-DF2": -0.46, "r²SCAN+rVV10": -0.47, "optB88-vdW": -0.4, "RPBE": -0.48, "range": "0.08 eV, 18% of their mean size (0.07 eV without RPBE)", "signs": "agree"}, "in_rev-vdW-DF2": {"apart": {"Al(CH3CH(CH2)CH3)3I*": "I to 1 Al", "Al(CH3CH(CH2)CH3)2I*": "Al to 2 Al; I to 1 Al", "CH3CH(CH2)CH3*": "C to 1 Al"}, "at_the_top": {"bonds_to_the_slab_Å": {"C15–Al(s)": [2.03]}, "own_bonds_Å": {"Al1–C2": 1.97, "C2–C5": 1.54, "C5–C7": 1.53, "C5–C11": 1.53, "C15–C18": 1.54, "C18–C20": 1.53, "C18–C24": 1.53, "Al1–C28": 1.97, "C28–C31": 1.54, "C31–C33": 1.53, "C31–C37": 1.53, "Al1–I41": 2.56}, "bader_charge_e": -0.85, "bader_charges_e": {"Al1": 2.13, "C2": -0.71, "C5": 0.08, "C7": 0.01, "C11": 0.02, "C15": -0.63, "C18": 0.08, "C20": 0.02, "C24": 0.03, "C28": -0.7, "C31": 0.09, "C33": 0.03, "C37": 0.01, "I41": -0.74}, "work_function_eV": {"clean": 4.06, "with_it": 3.81}, "largest_move_of_a_slab_atom_Å": 0.51, "wavenumbers_cm-1": "10 18 21 23 33 41 46 56 61 64 68 73 75 84 106 115 140 158 179 191 218 234 236 246 253 271 279 307 334 350 362 371 383 395 407 427 546 589 614 615 632 657 798 809 813 884 895 898 926 933 933 934 936 939 980 990 1002 1016 1051 1063 1112 1142 1146 1152 1157 1162 1170 1183 1187 1281 1285 1295 1303 1303 1313 1338 1341 1342 1356 1361 1363 1381 1383 1386 1424 1425 1426 1430 1431 1436 1442 1444 1447 1448 1449 1451 2730 2830 2878 2880 2899 2901 2905 2908 2911 2919 2920 2929 2931 2939 2946 2964 2966 2970 2978 2981 2983 2989 2990 2992 2993 3003 3004", "structure_Å": "Al1 0.00 0.00 4.43; C2 -0.22 -1.95 4.61; H3 0.10 -2.20 5.64; H4 -1.32 -2.09 4.62; C5 0.43 -2.93 3.63; H6 0.29 -2.55 2.59; C7 1.93 -3.07 3.87; H8 2.12 -3.48 4.88; H9 2.39 -3.77 3.15; H10 2.46 -2.11 3.79; C11 -0.25 -4.31 3.70; H12 0.22 -5.02 3.00; H13 -0.15 -4.73 4.72; H14 -1.32 -4.24 3.46; C15 -3.06 -0.41 2.42; H16 -2.55 0.43 2.91; H17 -2.40 -1.29 2.50; C18 -4.41 -0.71 3.11; H19 -5.09 -1.20 2.37; C20 -5.09 0.57 3.58; H21 -4.51 1.05 4.38; H22 -5.19 1.30 2.76; H23 -6.11 0.37 3.97; C24 -4.26 -1.70 4.27; H25 -3.80 -2.64 3.93; H26 -5.24 -1.95 4.72; H27 -3.63 -1.28 5.07; C28 -1.08 1.34 5.39; H29 -2.14 1.02 5.37; H30 -0.77 1.22 6.45; C31 -0.96 2.81 4.98; H32 0.11 3.09 4.97; C33 -1.67 3.73 5.99; H34 -1.57 4.79 5.70; H35 -2.75 3.49 6.03; H36 -1.26 3.61 7.00; C37 -1.52 3.05 3.57; H38 -1.00 2.42 2.82; H39 -2.59 2.80 3.53; H40 -1.41 4.10 3.27; I41 2.09 0.96 3.31; Al(s) -3.24 -0.04 0.43"}}, "notes": ["Whatever has over nine atoms other than H is in a wider cell than the rest. Each energy is taken against its own cell's clean slab."], "run_times": ["a search for a fragment's poses with the learned potential PET-MAD (151 atoms): 1,490 s on 16 vCPUs (AMD EPYC).", "a search for a step's saddles with the learned potential PET-MAD (151 atoms): 3,222 s on 16 vCPUs (AMD EPYC).", "rev-vdW-DF2 search for a saddle and its ends in our DFT code, with the learned potential PET-MAD choosing the steps, 2 runs (151 atoms): 685 to 3,173 s each on 16 vCPUs (AMD EPYC).", "rev-vdW-DF2 relaxation of a slab in our DFT code (110 atoms): 31 s on 16 vCPUs (AMD EPYC).", "rev-vdW-DF2 single point on a slab in our DFT code, with a search for lower electronic states, 3 runs (110 to 151 atoms): 26 to 293 s each on 16 vCPUs (AMD EPYC).", "r²SCAN+rVV10 single point on a slab in our DFT code, with a search for lower electronic states, 2 runs (110 to 151 atoms): 165 to 280 s each on 16 vCPUs (AMD EPYC).", "optB88-vdW single point on a slab in our DFT code, with a search for lower electronic states, 2 runs (110 to 151 atoms): 61 to 154 s each on 16 vCPUs (AMD EPYC, Intel Xeon).", "RPBE single point on a slab in our DFT code, with a search for lower electronic states, 2 runs (110 to 151 atoms): 47 to 69 s each on 16 vCPUs (AMD EPYC).", "searches for saddles and their ends with a learned potential, and not DFT (151 atoms): 23 s on one shared H100.", "rev-vdW-DF2 force constants of an adsorbate by finite differences in our DFT code, 7 runs (151 atoms): 775 to 2,406 s each on 16 vCPUs (AMD EPYC, Intel Xeon)."]}